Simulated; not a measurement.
{"material": "amorphous Ti₀.₇Mg₀.₃O₁.₇ on Ge", "family": "amorphous insulators on silicon, germanium and other cubic channels", "design": {"channel": "Ge", "host": "Ti", "guest": "Mg", "share": 0.3, "nitrogen": 0}, "what": "one cell of amorphous Ti₀.₇Mg₀.₃O₁.₇", "formula": "Mg12Ti28O68", "method": "Quenched from the melt with the learned potential PET-MAD, which also gave the vibrations, and relaxed with its cell in r²SCAN (our DFT code). The gap with vibrations is from one snapshot, so its difference from the gap at rest is noisy. A gap is at Γ. It passes over one filled level for every 20 anions, and up to as many empty ones that are spread over fewer than ten atoms. The number of empty levels that are passed over is 1 in r²SCAN, 0 in HSE06, and in dielectric-dependent PBE0 0 at rest and 3 in the snapshot. So those four gaps may not all end on the same level. With no empty level passed over in each, and the same filled ones, the gaps would be 3.28, 4.50, 5.21 and 4.63 eV. Our DFT code is version 0.2.0, and VASP is version 6.6.1, in our patched build r10. PET-MAD gives forces in two ways, as the gradient of its energy and by a quicker direct prediction, which needn't agree with it. This cell was quenched with the gradient, and the glasses in the method's own check against measurements with the direct forces. The optical permittivity is from r²SCAN in VASP.", "check_against_measurements": {"summary": "This method failed its check, against internal photoemission from one group on 12 channels and photoemission from seven groups on silicon. Between channels, a change in the insulator's conduction edge over the channel's valence edge was 0.68 eV off (root mean square), where 0.5 was allowed and predicting no change gives 0.70. A change of insulator was 0.69 eV off for electrons, against 0.64, and 0.87 for holes, against 0.92. Without silica, both were about twice as far off as predicting no change. Against internal photoemission, the conduction edges of insulators other than silica lay 0.5 eV too low on silicon, on average, and 0.5 eV too high on germanium. Barriers for holes were 0.7 eV too high on average, and Al₂O₃'s and HfO₂'s on silicon 0.9 to 2.3 eV too high. Nine of the alloy channels weren't compared, SiGe among them. The channel's gap, which the barrier for electrons subtracts, is unchecked, as are the density, the permittivity and the bonds.", "properties": {}}, "caveats": ["By our own rule, a cell is partly crystallised if its cations' strongest Bragg peak is over half a perfect crystal's. Glassy ones have 0.15 to 0.4 of it, and some lie between.", "The hybrid's gaps of these glasses can miss those of real films by about 2 eV either way. Silica's is 9.9 eV against a measured 8.9 (Afanas'ev and Stesmans, 2000)."], "quench_ps": 13.8, "partly_crystallised": false, "density_g_cm3": 3.255, "optical_permittivity_zz": 4.096, "gap_ev": {"r2scan": 3.327, "hse06": 4.501, "dielectric_dependent_pbe0": 5.215, "dielectric_dependent_pbe0_with_vibrations": 4.807}, "cations": {"Mg": {"anions_around": 5.0, "median_bond_angstrom": 2.044}, "Ti": {"anions_around": 5.25, "median_bond_angstrom": 1.923}}, "largest_force_left_ev_angstrom": 0.052, "structure_from_learned_potential": {"lattice_angstrom": [[11.187, 0.0, 0.0], [0.0, 11.187, 0.0], [0.0, 0.0, 11.187]], "sites_fractional": [["Mg", 0.7174, 0.3322, 0.1368], ["O", 0.956, 0.1726, 0.7434], ["O", 0.426, 0.4788, 0.3864], ["Mg", 0.9613, 0.8941, 0.6871], ["Ti", 0.4745, 0.8156, 0.3656], ["O", 0.7214, 0.7222, 0.2056], ["O", 0.9866, 0.7704, 0.3726], ["Ti", 0.2458, 0.0528, 0.3727], ["O", 0.4044, 0.5463, 0.1291], ["O", 0.8439, 0.9182, 0.8253], ["O", 0.5959, 0.5493, 0.5748], ["O", 0.9511, 0.6109, 0.1937], ["O", 0.4868, 0.7783, 0.0279], ["O", 0.8976, 0.3042, 0.1693], ["Ti", 0.0493, 0.3174, 0.7557], ["Mg", 0.5573, 0.6389, 0.1192], ["Ti", 0.9621, 0.6036, 0.3655], ["O", 0.6033, 0.7297, 0.7951], ["Mg", 0.8114, 0.4489, 0.8404], ["Ti", 0.4385, 0.4824, 0.5499], ["O", 0.6988, 0.9633, 0.0637], ["Mg", 0.8507, 0.4133, 0.5357], ["Ti", 0.2897, 0.4748, 0.7669], ["Ti", 0.6049, 0.2938, 0.9128], ["O", 0.9002, 0.5602, 0.9607], ["O", 0.2323, 0.323, 0.4588], ["O", 0.3385, 0.4358, 0.9135], ["Ti", 0.958, 0.946, 0.3798], ["O", 0.1118, 0.9758, 0.7561], ["O", 0.4569, 0.2116, 0.8738], ["O", 0.181, 0.8283, 0.5557], ["O", 0.2193, 0.0649, 0.9638], ["Ti", 0.1666, 0.7768, 0.4004], ["Ti", 0.5287, 0.9319, 0.0645], ["O", 0.9163, 0.1063, 0.3263], ["Ti", 0.7399, 0.8775, 0.2217], ["O", 0.5693, 0.9745, 0.6662], ["O", 0.0618, 0.7407, 0.9901], ["O", 0.2956, 0.2916, 0.1178], ["Ti", 0.5968, 0.571, 0.7422], ["Mg", 0.7122, 0.6804, 0.528], ["O", 0.9724, 0.9625, 0.5279], ["Mg", 0.3563, 0.1636, 0.014], ["Ti", 0.098, 0.6558, 0.1191], ["Ti", 0.7526, 0.1359, 0.3855], ["Ti", 0.665, 0.9532, 0.5474], ["O", 0.2113, 0.3277, 0.7224], ["Ti", 0.0873, 0.0833, 0.8924], ["O", 0.5898, 0.8048, 0.4769], ["O", 0.7772, 0.3047, 0.95], ["Ti", 0.246, 0.9553, 0.6661], ["Ti", 0.7738, 0.7589, 0.7866], ["Mg", 0.3044, 0.2252, 0.6005], ["O", 0.7812, 0.935, 0.3734], ["Ti", 0.9615, 0.2722, 0.309], ["O", 0.3607, 0.1757, 0.3269], ["O", 0.6998, 0.5206, 0.1], ["O", 0.4401, 0.0524, 0.1181], ["O", 0.773, 0.8213, 0.6268], ["O", 0.3534, 0.0809, 0.7027], ["O", 0.8359, 0.5761, 0.4587], ["O", 0.4899, 0.6854, 0.2729], ["O", 0.8909, 0.8844, 0.1521], ["O", 0.7714, 0.0946, 0.5731], ["O", 0.6006, 0.0609, 0.4357], ["O", 0.5658, 0.9062, 0.2415], ["O", 0.0757, 0.2515, 0.9132], ["O", 0.1869, 0.6002, 0.7882], ["O", 0.1084, 0.6122, 0.4497], ["O", 0.3315, 0.8329, 0.7309], ["Ti", 0.1352, 0.4441, 0.4962], ["O", 0.6754, 0.1826, 0.255], ["O", 0.2676, 0.5201, 0.5816], ["Ti", 0.5019, 0.0794, 0.784], ["Ti", 0.35, 0.5887, 0.2932], ["O", 0.7847, 0.7565, 0.9671], ["O", 0.2223, 0.0753, 0.5262], ["O", 0.961, 0.7236, 0.7658], ["O", 0.0138, 0.429, 0.3639], ["O", 0.1284, 0.9363, 0.3334], ["O", 0.6596, 0.1552, 0.8018], ["O", 0.9926, 0.456, 0.8037], ["O", 0.8246, 0.2883, 0.414], ["O", 0.4379, 0.3425, 0.6135], ["O", 0.3641, 0.9427, 0.369], ["O", 0.2357, 0.4633, 0.2528], ["Mg", 0.9264, 0.2378, 0.0101], ["Ti", 0.0321, 0.6229, 0.8647], ["O", 0.1478, 0.5295, 0.0341], ["O", 0.9518, 0.0582, 0.9897], ["O", 0.6123, 0.4497, 0.8467], ["O", 0.0211, 0.3808, 0.5886], ["Ti", 0.7945, 0.1845, 0.7068], ["O", 0.1268, 0.2007, 0.2899], ["Ti", 0.8453, 0.9243, 0.9947], ["Mg", 0.4542, 0.8021, 0.8516], ["Ti", 0.2911, 0.4486, 0.0699], ["Mg", 0.2702, 0.6927, 0.6398], ["O", 0.2049, 0.7045, 0.2357], ["O", 0.3333, 0.7111, 0.4249], ["O", 0.7867, 0.3406, 0.6817], ["O", 0.4224, 0.5754, 0.7196], ["Mg", 0.5133, 0.0912, 0.2793], ["O", 0.767, 0.5956, 0.7346], ["O", 0.4956, 0.9681, 0.8982], ["Ti", 0.2571, 0.2967, 0.2862], ["Ti", 0.8146, 0.6281, 0.0819], ["O", 0.5641, 0.2988, 0.0604]]}, "structure_after_r2scan": {"lattice_angstrom": [[11.113, -0.018, -0.269], [-0.018, 10.928, 0.206], [-0.269, 0.206, 11.435]], "sites_fractional": [["Mg", 0.7242, 0.3237, 0.129], ["O", 0.952, 0.1729, 0.7493], ["O", 0.4012, 0.4545, 0.3612], ["Mg", 0.9438, 0.91, 0.6909], ["Ti", 0.481, 0.8144, 0.3581], ["O", 0.726, 0.7196, 0.1957], ["O", 0.9937, 0.7653, 0.3681], ["Ti", 0.2526, 0.0617, 0.3704], ["O", 0.3958, 0.5528, 0.1175], ["O", 0.8341, 0.9296, 0.8274], ["O", 0.5579, 0.5644, 0.5781], ["O", 0.95, 0.5954, 0.1988], ["O", 0.4862, 0.7759, 0.0354], ["O", 0.91, 0.3046, 0.1666], ["Ti", 0.0435, 0.3207, 0.7542], ["Mg", 0.561, 0.6348, 0.1262], ["Ti", 0.9612, 0.5975, 0.3714], ["O", 0.6057, 0.7377, 0.8035], ["Mg", 0.8015, 0.4491, 0.8267], ["Ti", 0.4285, 0.4658, 0.5247], ["O", 0.6989, 0.9695, 0.0624], ["Mg", 0.8421, 0.402, 0.5283], ["Ti", 0.2899, 0.4827, 0.7767], ["Ti", 0.6084, 0.2885, 0.9079], ["O", 0.8856, 0.5537, 0.9561], ["O", 0.2366, 0.3368, 0.4666], ["O", 0.3271, 0.4088, 0.9153], ["Ti", 0.9665, 0.9416, 0.3856], ["O", 0.105, 0.979, 0.7568], ["O", 0.4578, 0.2116, 0.8641], ["O", 0.2027, 0.8247, 0.5513], ["O", 0.2286, 0.0677, 0.9639], ["Ti", 0.1762, 0.773, 0.403], ["Ti", 0.5278, 0.934, 0.0625], ["O", 0.9314, 0.1079, 0.3349], ["Ti", 0.7455, 0.8784, 0.2174], ["O", 0.5538, 0.9846, 0.6546], ["O", 0.0524, 0.727, 0.0066], ["O", 0.3033, 0.2928, 0.1301], ["Ti", 0.5814, 0.5809, 0.7425], ["Mg", 0.7171, 0.6776, 0.5466], ["O", 0.9863, 0.9492, 0.5317], ["Mg", 0.3647, 0.1813, 0.0097], ["Ti", 0.0983, 0.629, 0.1277], ["Ti", 0.7586, 0.1301, 0.3768], ["Ti", 0.6594, 0.9552, 0.5531], ["O", 0.2043, 0.3442, 0.703], ["Ti", 0.0928, 0.0822, 0.8927], ["O", 0.5937, 0.8061, 0.4758], ["O", 0.7809, 0.3017, 0.9466], ["Ti", 0.2371, 0.9584, 0.6687], ["Ti", 0.7741, 0.7651, 0.7967], ["Mg", 0.3031, 0.2263, 0.6027], ["O", 0.7905, 0.9333, 0.3671], ["Ti", 0.9701, 0.2749, 0.3106], ["O", 0.3735, 0.1873, 0.3331], ["O", 0.6995, 0.5141, 0.102], ["O", 0.442, 0.0562, 0.1132], ["O", 0.7711, 0.8326, 0.6328], ["O", 0.339, 0.0858, 0.7125], ["O", 0.8329, 0.5751, 0.4602], ["O", 0.4955, 0.6745, 0.2743], ["O", 0.8943, 0.889, 0.1511], ["O", 0.7782, 0.0878, 0.5785], ["O", 0.61, 0.0648, 0.4285], ["O", 0.5717, 0.9031, 0.2382], ["O", 0.0857, 0.256, 0.9084], ["O", 0.1761, 0.5978, 0.7866], ["O", 0.1125, 0.6078, 0.4637], ["O", 0.3225, 0.8413, 0.7479], ["Ti", 0.1375, 0.4431, 0.5241], ["O", 0.6852, 0.1711, 0.242], ["O", 0.292, 0.5294, 0.5951], ["Ti", 0.4979, 0.0757, 0.7826], ["Ti", 0.3434, 0.5959, 0.2738], ["O", 0.7885, 0.762, 0.9698], ["O", 0.2328, 0.076, 0.5203], ["O", 0.9529, 0.7282, 0.7803], ["O", 0.0215, 0.429, 0.3757], ["O", 0.1367, 0.9367, 0.3394], ["O", 0.6586, 0.1491, 0.8039], ["O", 0.9794, 0.4569, 0.8004], ["O", 0.8252, 0.2892, 0.4004], ["O", 0.45, 0.3291, 0.6007], ["O", 0.377, 0.9493, 0.3574], ["O", 0.2143, 0.4772, 0.2246], ["Mg", 0.9396, 0.2452, 0.0086], ["Ti", 0.026, 0.6159, 0.8765], ["O", 0.1337, 0.5166, 0.0145], ["O", 0.9597, 0.0612, 0.9895], ["O", 0.6106, 0.4485, 0.8376], ["O", 0.0072, 0.3723, 0.5899], ["Ti", 0.7883, 0.1784, 0.7086], ["O", 0.1422, 0.2107, 0.3015], ["Ti", 0.8443, 0.9317, 0.9972], ["Mg", 0.4492, 0.7856, 0.8629], ["Ti", 0.2831, 0.4454, 0.0631], ["Mg", 0.2769, 0.6982, 0.6596], ["O", 0.202, 0.7068, 0.2327], ["O", 0.339, 0.7057, 0.4082], ["O", 0.7752, 0.3373, 0.6738], ["O", 0.4133, 0.6054, 0.7735], ["Mg", 0.5122, 0.087, 0.2753], ["O", 0.7518, 0.6032, 0.7196], ["O", 0.4987, 0.9613, 0.8964], ["Ti", 0.2733, 0.316, 0.2941], ["Ti", 0.8162, 0.6224, 0.082], ["O", 0.566, 0.2912, 0.0506]]}, "run_times": ["r²SCAN and HSE06 on the channel's crystal in our DFT code (8 atoms): 44 s on 16 vCPUs (Intel Xeon).", "melt and quench of the insulator on the channel with PET-MAD, 10 runs (239 atoms): 618 to 2,309 s each on 16 vCPUs (AMD EPYC, Intel Xeon).", "r²SCAN relaxation of the stack in our DFT code, 10 runs (239 atoms): 233 to 560 s each on 16 vCPUs (AMD EPYC, Intel Xeon).", "melt, quench and vibrations of the glass with PET-MAD, on its energy's gradient, 6 runs (108 atoms): 3,245 to 3,509 s each on 4 vCPUs (AMD EPYC).", "r²SCAN relaxation of the glass in our DFT code, 6 runs (108 atoms): 197 to 455 s each on 16 vCPUs (AMD EPYC).", "levels of the glass in our DFT code, once with HSE06 and twice with dielectric-dependent PBE0, 6 runs (108 atoms): 265 to 633 s each on 16 vCPUs (AMD EPYC, Intel Xeon)."]}